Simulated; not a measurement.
{"formula": "BaPuO2", "space_group": "R-3m", "property": "magnetic ground state among collinear orders", "method": {"name": "r²SCAN+U (U = 1 eV on Pu)", "program": "dft", "known_error": "Our tests don't give its error for the magnetic order of a compound of Np or Pu, and it can choose the wrong order, or give one to a crystal that really has none."}, "notes": ["The moments are spins alone, and a site's is that within a sphere whose radius is about 0.4 of its atom's shortest bond.", "The values with spin–orbit coupling rest on a further run, with no atom moved and the spins started along c. All the others leave it out. A small change in an actinide's spin doesn't show that the coupling matters little.", "The moments on plutonium are the spins alone, without the orbital moment, which opposes the spin and is usually as large or larger. The real moments on plutonium, and their order, may be quite different, and in many such metals they vanish. With five 5f electrons plutonium's real moment is about 1 μB at most, and with six it is zero, so a larger spin here doesn't mean a larger real moment."], "caution": "Some of these results are doubtful; see the notes after them.", "values": {"magnetic_order": "antiferromagnetic", "kind_of_order_is_decided_in_this_method": true, "net_moment_μB_per_formula_unit": 0.0, "site_moments_μB": {"Pu": [4.48, -4.48]}, "with_spin_orbit": {"sizes_of_spin_moments_μB": {"Pu": 4.3}}, "without_it_on_the_same_k_points": {"sizes_of_spin_moments_μB": {"Pu": 4.48}}, "list_of_orders": [{"order": "the ground state's order (spins opposed in none of the Pu–Pu pairs at 3.65 Å, all at 3.68 Å, all at 6.55 Å and none at 6.58 Å)", "energy_meV_per_magnetic_atom": -24}, {"order": "spins opposed in none of the Pu–Pu pairs at 3.65 Å, all at 3.68 Å, none at 6.55 Å and all at 6.58 Å", "energy_meV_per_magnetic_atom": -24}, {"order": "spins opposed in none of the Pu–Pu pairs at 3.65 Å, half at 3.68 Å, all at 6.55 Å and half at 6.58 Å", "energy_meV_per_magnetic_atom": -15.3}, {"order": "spins opposed in all of the Pu–Pu pairs at 3.65 Å, half at 3.68 Å, half at 6.55 Å and all at 6.58 Å", "energy_meV_per_magnetic_atom": -13.9}, {"order": "parallel spins", "energy_meV_per_magnetic_atom": 0}]}, "structure": {"cell": {"a": 3.671, "c": 18.54}, "sites": [["Ba", "3a", 0, 0, 0], ["Pu", "3b", 0, 0, 0.5], ["O", "6c", 0, 0, 0.2311]], "relaxed_in": "r²SCAN+U (U = 1 eV on Pu)", "starting_structure": "a calculated one from the Alexandria database"}, "ground_state": {"method": "r²SCAN+U", "program": "dft", "energy_above_hull_meV_per_atom": 57}, "notes_on_the_results": {"notes": ["By their coarse meshes of k-points, the list's energies can be several meV off.", "Spins are opposed in 2/3 of the Pu–Pu pairs at 3.67 Å. The spins form alternating (012) layers, 3.0 Å apart.", "This is the lowest state found from nine collinear starts. The list's distances and energies, per Pu, are from rougher runs with fewer k-points, on the structure relaxed from parallel spins. With the two compared states relaxed and with the full k-points, this state lies 23 meV per Pu below parallel spins. The list leaves out further states, from −13.7 up.", "An order of the f orbitals strains the crystal by up to 0.5%, which is averaged out in the structure that is given. Before that averaging, Pu has 6 O (4 at 2.43 and 2 at 2.45 Å).", "The electrons with a U may settle in several states, and this is the lowest that a search found in this cell. The orbitals with a U have less symmetry than the starting structure, and the atoms were free to follow.", "The crystal comes out as a metal with its U, which suits insulators: a U favours moments, and an order of charges or orbitals that would open a gap can be missed."]}}